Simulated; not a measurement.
{"formula": "Cs2Ba3Cu2Sb2S10", "space_group": "C2/m", "property": "point defect", "of": {"defect": "O on S's site", "site": ["S", "8j", 0.1677, 0.2554, 0.2267]}, "method": {"name": "HSE06 supercell at one k-point, with the atoms held where r²SCAN+rVV10 left them after a search in PBEsol, and corrected for its size", "program": "VASP 6.6.1, with our DFT code for the band gap and the permittivities, and pydefect 0.10.1 for the correction"}, "notes": ["Charges from +2 to −2 were calculated, in a supercell of 57 atoms whose images lie 9.9 Å apart. There, at one mean-value k-point, away from Γ, VASP relaxed 19 defect structures with PBEsol, and then, with r²SCAN+rVV10, the best at each charge that the defect held. A relaxation stops, often at its first step in the second functional, once it is predicted to gain under 4 meV more in the first or 8 meV in the second, and that gain is counted. One that runs out of steps may have up to 50 meV left. The size correction (after Kumagai and Oba) uses a static permittivity of 10.0 to 14.6 by axis. Of three sites it is on the one that is lowest at a charge of 0, by 0.31 and 0.60 eV in PBEsol. Its other charges were started only there, and on another site its levels may differ.", "VASP then ran HSE06 on four of the defect's structures and on the perfect cell, with the atoms held. Those are the states that were stable in r²SCAN or might become so, and the hybrid hasn't tested any other charge. The valence-band top is the perfect cell's highest level, moved by r²SCAN's step from its k-point to the true top, and the gap of 2.4 eV is HSE06's by our DFT code. These values leave out spin–orbit coupling, which hardly changes the ground state's gap.", "An electron that might trap itself beside it wasn't sought. Only the nearest neighbours are listed, so longer bonds may be left out.", "The remaining notes are on the crystal's structure and ground state.", "r²SCAN+rVV10 puts Cu's and Ag's filled d levels too high, so such a compound's gap is typically 0.6 to 1.1 eV too narrow, and can close."], "caution": "Some of these results are doubtful; see the notes after them.", "values": {"host_band_gap_eV": 2.41, "stable_charges": null, "transition_levels": [{"charges": "+1/0", "above_valence_band_eV": null, "below_conduction_band_eV": null}, {"charges": "0/-2", "above_valence_band_eV": null, "below_conduction_band_eV": null}]}, "structure": {"cell": {"a": 16.109, "b": 7.41, "c": 9.362, "beta": 116.67}, "sites": [["Cs", "4i", 0.2888, 0, 0.0665], ["Ba", "2a", 0, 0, 0], ["Ba", "4i", 0.1655, 0, 0.5117], ["Cu", "4h", 0, 0.2923, 0.5], ["Sb", "4i", 0.4336, 0, 0.7772], ["S", "4i", 0.3844, 0, 0.4906], ["S", "8j", 0.063, 0.1448, 0.7359], ["S", "8j", 0.1677, 0.2554, 0.2267]], "relaxed_in": "r²SCAN+rVV10", "starting_structure": "a calculated one from the Open Quantum Materials Database"}, "ground_state": {"method": "r²SCAN+rVV10", "program": "our DFT code", "energy_above_hull_meV_per_atom": 0, "magnetic_order": "none"}, "notes_on_the_results": {"notes": ["The study in r²SCAN has these doubts. At a charge of −2, but for the move of the conduction-band bottom to HSE06's, electrons are bound hardly more deeply than in the perfect crystal, if at all, and may lie on the host. So that charge isn't counted. A hole traps itself beside it by 0.21 eV, and in the perfect crystal by perhaps 0.16 eV, so the defect hardly binds it, and the energy and levels at a charge of +1 aren't counted. Whether a charge more negative than 0 is stable isn't known, since that turns on an energy that this method can't give. The hybrid ran only on its structures, so a level beside a charge of +1 and −2 isn't settled here either.", "A carrier is widely spread in the hybrid. In so small a cell its exchange with itself and the size correction then make its level too deep, so that isn't settled.", "As the Fermi level rises through the gap, the defect's charge seems to go from +1 to 0, then −2. (+1/0) isn't settled, and came out 0.21 eV above the valence-band top and 2.21 eV below the conduction-band bottom. (0/−2) isn't settled, and came out 1.64 eV above the valence-band top and 0.77 eV below the conduction-band bottom. It takes more than one electron at once (negative U), and there the charge −1 lies 0.24 eV higher.", "Counting from the valence-band top, the study from r²SCAN+rVV10's energies, in the same gap, has (+1/0) at 0.21 eV; (0/−2) at 1.54 eV. That study's energy at a charge of +1 isn't plain r²SCAN's, whose self-interaction tends to spread a carrier. The trapped hole's energy is taken from its orbital, as calculated in the same structure without that carrier. Not all of that study's levels are settled.", "At a charge of 0, it has 1 Sb at 1.96 Å, where S had 1 Sb at 2.43 Å, and lies 0.5 Å off the site. At a charge of +1, with one unpaired electron and 76% of the atoms' spin on two Cu and two S, it has 1 Sb at 1.96 Å, where S had 1 Sb at 2.43 Å, and lies 0.4 Å off the site. At a charge of −2, it has 1 Sb at 1.96 Å, where S had 1 Sb at 2.43 Å, and lies 0.5 Å off the site.", "At a charge of +1 a carrier has a wide orbital, which in so small a cell gains up to 0.09 eV too much by exchange with itself, so it may be bound that much less.", "HSE06 often makes so wide a gap too narrow, by a few tenths of an eV or, in the widest, by over 2 eV, so levels may lie further from one edge or both than is given, and one just inside the true gap may be missed."], "on_the_method": {"known_error": "This sort of defect wasn't checked systematically, but donors' levels deeper than 0.1 eV were 0.3 eV from measured ones on average, and anion vacancies' 0.5 eV."}}, "run_times": {"this_property": ["Our DFT code, r²SCAN single point (19 atoms, 3×3×3 k-mesh): 12 s on 4 vCPUs (AMD EPYC).", "Our DFT code, r²SCAN single point (19 atoms, 100 k-points): 11 s on 16 vCPUs (AMD EPYC).", "Our DFT code, r²SCAN single point with band energies, 3 runs (19 atoms, 3×3×3 k-mesh): from 11 s (bands at 17 k-points) to 16 s (bands at 68 k-points) on 16 vCPUs (AMD EPYC), summing to 41 s.", "Our DFT code, HSE06 single point with band energies (19 atoms, 3×3×3 k-mesh, bands at 3 k-points): 3.1 min on 16 vCPUs (AMD EPYC).", "Our DFT code, r²SCAN single point with band energies (19 atoms, 36 k-points, bands at 4 k-points): 32 s on 4 vCPUs (Intel Xeon).", "Our DFT code, r²SCAN DFPT Γ-point phonons, permittivity and Born charges with their ground state (19 atoms, 36 k-points, further k-points of its own for the field's response): 64 s on 16 vCPUs (AMD EPYC).", "pydefect, finite-size charge corrections, 36 runs: 1 to 7 s each on 4 vCPUs (AMD EPYC), summing to 2.1 min.", "Its runs, timed or not, include those on the perfect crystal, and the semilocal search for the defect's structures."]}}